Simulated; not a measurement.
{"formula": "BaCu(CO3)F2", "space_group": "P6_3/m", "property": "effective masses", "method": {"name": "r²SCAN without spin–orbit coupling or phonons, as the bare bands' conductivity masses, averaged over each edge's carriers at 300 K", "program": "The DFT code and BoltzTraP2 26.3.1", "known_error": "We have no test on magnets or on bands as narrow as its electrons', whose masses depend strongly on the functional, and whose real carriers often hop as small polarons."}, "notes": ["A carrier's mass is the harmonic mean over directions.", "The distance to the next band is the least at one k-point, among the states within 0.1 eV of the edge.", "A density-of-states mass is that of one band with both spins which would hold as many carriers.", "The moments are held in their order, which a real crystal may have lost at 300 K. Another order, even of nearly the same energy, can halve or double a heavy mass.", "Values are capped at 50 mₑ. A heavier mass is only rough, and the interpolation's noise can make it far too light.", "The remaining notes are on the crystal's structure and ground state.", "r²SCAN can choose the wrong magnetic order, or give one to a crystal that really has none."], "caution": "Some of these results are doubtful; see the notes after them.", "structure": {"cell": {"a": 4.913, "c": 9.475}, "sites": [["Ba", "2b", 0, 0, 0], ["Cu", "2c", "1/3", "2/3", 0.25], ["C", "2d", "2/3", "1/3", 0.25], ["O", "6h", 0.3805, 0.1075, 0.25], ["F", "4f", "1/3", "2/3", 0.0502]], "relaxed_in": "r²SCAN", "starting_structure": "a calculated one from the Open Quantum Materials Database"}, "values": {"electron_mass_mₑ": 22, "electron_masses_by_direction_mₑ": {"in the ab plane": 29, "along c": 14}, "electron_density_of_states_mass_mₑ": 11, "effective_density_of_conduction_states_at_300_K_per_cm3": 9.7e+20, "conduction_bottom_at": "Γ", "distance_to_the_next_conduction_band_of_its_spin_eV": 0.0, "distance_to_the_conduction_bottom_of_the_other_spin_eV": 3.85, "hole_mass_mₑ": 2.7, "hole_masses_by_direction_mₑ": {"in the ab plane": 1.8, "along c": "over 50"}, "hole_density_of_states_mass_mₑ": 7.5, "effective_density_of_valence_states_at_300_K_per_cm3": 5.2e+20, "valence_top_at": "M", "distance_to_the_next_valence_band_of_its_spin_eV": 0.0, "distance_to_the_valence_top_of_the_other_spin_eV": 0.48}, "ground_state": {"method": "r²SCAN", "program": "dft", "energy_above_hull_meV_per_atom": 8, "magnetic_order": "ferromagnetic", "kind_of_order_is_decided_in_this_method": false}, "notes_on_the_results": {"notes": ["Holes, whose edge lies at M: 1.81 mₑ in the ab plane and 440 along c, with a harmonic mean of 2.71. Their density-of-states mass, that of one band with both spins which would hold as many carriers as all their valleys do, is 7.55 mₑ. At the edge's own wavevector, the next band of its spin lies 0.01 eV lower. Among the states within 0.1 eV of the edge, that vertical distance falls to zero. The other spin's edge lies about 0.48 eV lower.", "The gap of these bands, 1.26 eV, is well under HSE06's, 3.84, but HSE06 can overstate the gaps of such compounds, so either may be the nearer.", "The remaining notes are on the crystal's structure and ground state.", "The crystal lies 8 meV per atom above another structure of this formula, a measured one (COD 1000394) in space group Pbcm.", "The magnetic order is undecided, since the lowest states are too close to rank with confidence.", "Without a U, the gap in r²SCAN of a compound with moments on an open d shell can be several times too narrow."]}, "run_times": {"this_property": ["r²SCAN single point with band energies, 4 runs (16 atoms, 256 k-points, spin-polarised): from 17 s (bands at 42 k-points) to 55 s (bands at 320 k-points) on 16 vCPUs (AMD EPYC), summing to 2.5 min.", "BoltzTraP2, band interpolation and Boltzmann transport (16 atoms, 6 bands, 198 irreducible k-points): 6 s on 4 vCPUs (AMD EPYC).", "Together these used 41 vCPU-minutes."]}}